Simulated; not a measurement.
{"formula": "LaGeS3", "space_group": "P2_1/c", "property": "infrared spectrum", "method": {"name": "r²SCAN, from the harmonic vibrations at Γ and the Born charges", "program": "dft", "known_error": "In our tests of r²SCAN on 200 measured infrared and Raman lines of 41 crystals, half of the frequencies were within 1.6% and nine in ten within 7%, soft ones worst, but no intensity was compared with a measurement."}, "notes": ["By symmetry, the optical modes are 15Ag + 15Bg, seen in Raman spectra alone; and 14Au + 13Bu, seen in infrared spectra alone.", "Only a few kinds of bond are examined in naming a mode's motion, so it may also stretch others.", "The lines are at their harmonic, transverse frequencies. Stability away from Γ wasn't calculated. Intensities are areas, averaged over directions and for a mole of the formula as it's written. A relative one has the largest as 100, and is null where symmetry forbids the line. Brackets give the direction of the field that is absorbed. Only the main shares of the kinetic energy are given.", "The remaining notes are on the crystal's structure and ground state.", "The gap in r²SCAN is typically 20 to 30% too narrow, by our tests."], "caution": "Some of these results are doubtful; see the notes after them.", "values": {"infrared_active_lines": 27, "strongest_line_cm-1": 151, "its_intensity_km_per_mol": 231, "total_intensity_km_per_mol": 1934, "highest_polar_longitudinal_frequency_cm-1": 428, "lines": [{"frequency_cm-1": 63, "symmetry": "Bg", "relative_intensity": null, "raman_active": true, "kinetic_energy": "La 72%, S 18%"}, {"frequency_cm-1": 67, "symmetry": "Au (∥ b)", "relative_intensity": 0, "raman_active": false, "kinetic_energy": "Ge 42%, S 31%, La 27%", "motion": "shifts Ge₂S₆ groups"}, {"frequency_cm-1": 72, "symmetry": "Ag", "relative_intensity": null, "raman_active": true, "kinetic_energy": "La 82%"}, {"frequency_cm-1": 73, "symmetry": "Bu (⊥ b)", "relative_intensity": 3, "raman_active": false, "kinetic_energy": "Ge 44%, La 33%, S 23%"}, {"frequency_cm-1": 73, "symmetry": "Au (∥ b)", "relative_intensity": 0, "raman_active": false, "kinetic_energy": "La 86%"}, {"frequency_cm-1": 73, "symmetry": "Ag", "relative_intensity": null, "raman_active": true, "kinetic_energy": "La 88%"}, {"frequency_cm-1": 85, "symmetry": "Ag", "relative_intensity": null, "raman_active": true, "kinetic_energy": "La 86%"}, {"frequency_cm-1": 89, "symmetry": "Bg", "relative_intensity": null, "raman_active": true, "kinetic_energy": "La 57%, S 25%, Ge 18%"}, {"frequency_cm-1": 95, "symmetry": "Au (∥ b)", "relative_intensity": 6, "raman_active": false, "kinetic_energy": "Ge 56%, S 31%"}, {"frequency_cm-1": 96, "symmetry": "Bu (⊥ b)", "relative_intensity": 31, "raman_active": false, "kinetic_energy": "La 41%, S 38%, Ge 20%"}, {"frequency_cm-1": 99, "symmetry": "Bg", "relative_intensity": null, "raman_active": true, "kinetic_energy": "La 76%, S 18%"}, {"frequency_cm-1": 101, "symmetry": "Bu (⊥ b)", "relative_intensity": 50, "raman_active": false, "kinetic_energy": "La 42%, Ge 34%, S 24%"}, {"frequency_cm-1": 101, "symmetry": "Au (∥ b)", "relative_intensity": 5, "raman_active": false, "kinetic_energy": "La 41%, Ge 30%, S 29%"}, {"frequency_cm-1": 109, "symmetry": "Bu (⊥ b)", "relative_intensity": 10, "raman_active": false, "kinetic_energy": "La 49%, Ge 32%, S 19%"}, {"frequency_cm-1": 113, "symmetry": "Au (∥ b)", "relative_intensity": 24, "raman_active": false, "kinetic_energy": "La 49%, S 34%, Ge 17%"}, {"frequency_cm-1": 118, "symmetry": "Ag", "relative_intensity": null, "raman_active": true, "kinetic_energy": "S 55%, Ge 43%", "motion": "turns Ge₂S₆ groups"}, {"frequency_cm-1": 124, "symmetry": "Ag", "relative_intensity": null, "raman_active": true, "kinetic_energy": "S 44%, Ge 33%, La 22%"}, {"frequency_cm-1": 126, "symmetry": "Bg", "relative_intensity": null, "raman_active": true, "kinetic_energy": "La 50%, S 37%"}, {"frequency_cm-1": 136, "symmetry": "Bg", "relative_intensity": null, "raman_active": true, "kinetic_energy": "S 40%, Ge 39%, La 21%"}, {"frequency_cm-1": 137, "symmetry": "Au (∥ b)", "relative_intensity": 0, "raman_active": false, "kinetic_energy": "S 62%, La 21%, Ge 17%", "motion": "bends Ge₂S₆ groups"}, {"frequency_cm-1": 145, "symmetry": "Ag", "relative_intensity": null, "raman_active": true, "kinetic_energy": "S 81%", "motion": "turns Ge₂S₆ groups"}, {"frequency_cm-1": 146, "symmetry": "Bg", "relative_intensity": null, "raman_active": true, "kinetic_energy": "S 80%, Ge 17%", "motion": "turns Ge₂S₆ groups"}, {"frequency_cm-1": 146, "symmetry": "Bu (⊥ b)", "relative_intensity": 7, "raman_active": false, "kinetic_energy": "S 81%, La 18%", "motion": "bends Ge₂S₆ groups"}, {"frequency_cm-1": 151, "symmetry": "Bu (⊥ b)", "relative_intensity": 100, "raman_active": false, "kinetic_energy": "S 80%", "motion": "bends Ge₂S₆ groups"}, {"frequency_cm-1": 162, "symmetry": "Au (∥ b)", "relative_intensity": 4, "raman_active": false, "kinetic_energy": "S 84%", "motion": "bends Ge₂S₆ groups"}, {"frequency_cm-1": 168, "symmetry": "Ag", "relative_intensity": null, "raman_active": true, "kinetic_energy": "S 91%", "motion": "bends Ge₂S₆ groups"}, {"frequency_cm-1": 170, "symmetry": "Au (∥ b)", "relative_intensity": 22, "raman_active": false, "kinetic_energy": "S 93%", "motion": "bends Ge₂S₆ groups"}, {"frequency_cm-1": 171, "symmetry": "Bg", "relative_intensity": null, "raman_active": true, "kinetic_energy": "S 90%", "motion": "bends Ge₂S₆ groups"}, {"frequency_cm-1": 174, "symmetry": "Bu (⊥ b)", "relative_intensity": 72, "raman_active": false, "kinetic_energy": "S 84%", "motion": "bends Ge₂S₆ groups"}, {"frequency_cm-1": 188, "symmetry": "Ag", "relative_intensity": null, "raman_active": true, "kinetic_energy": "S 92%", "motion": "bends Ge₂S₆ groups"}, {"frequency_cm-1": 189, "symmetry": "Bg", "relative_intensity": null, "raman_active": true, "kinetic_energy": "S 86%", "motion": "bends Ge₂S₆ groups"}, {"frequency_cm-1": 192, "symmetry": "Bu (⊥ b)", "relative_intensity": 38, "raman_active": false, "kinetic_energy": "S 86%", "motion": "bends Ge₂S₆ groups"}, {"frequency_cm-1": 200, "symmetry": "Au (∥ b)", "relative_intensity": 8, "raman_active": false, "kinetic_energy": "S 98%", "motion": "bends Ge₂S₆ groups"}, {"frequency_cm-1": 208, "symmetry": "Au (∥ b)", "relative_intensity": 74, "raman_active": false, "kinetic_energy": "S 86%", "motion": "bends Ge₂S₆ groups"}, {"frequency_cm-1": 209, "symmetry": "Ag", "relative_intensity": null, "raman_active": true, "kinetic_energy": "S 83%", "motion": "bends Ge₂S₆ groups"}, {"frequency_cm-1": 211, "symmetry": "Bu (⊥ b)", "relative_intensity": 8, "raman_active": false, "kinetic_energy": "S 87%", "motion": "bends Ge₂S₆ groups"}, {"frequency_cm-1": 212, "symmetry": "Bg", "relative_intensity": null, "raman_active": true, "kinetic_energy": "S 81%", "motion": "bends Ge₂S₆ groups"}, {"frequency_cm-1": 217, "symmetry": "Ag", "relative_intensity": null, "raman_active": true, "kinetic_energy": "S 96%", "motion": "bends Ge₂S₆ groups"}, {"frequency_cm-1": 221, "symmetry": "Bg", "relative_intensity": null, "raman_active": true, "kinetic_energy": "S 85%", "motion": "bends Ge₂S₆ groups"}, {"frequency_cm-1": 224, "symmetry": "Ag", "relative_intensity": null, "raman_active": true, "kinetic_energy": "S 82%", "motion": "bends Ge₂S₆ groups"}, {"frequency_cm-1": 233, "symmetry": "Au (∥ b)", "relative_intensity": 66, "raman_active": false, "kinetic_energy": "S 87%", "motion": "bends Ge₂S₆ groups"}, {"frequency_cm-1": 246, "symmetry": "Bu (⊥ b)", "relative_intensity": 68, "raman_active": false, "kinetic_energy": "S 93%", "motion": "bends Ge₂S₆ groups"}, {"frequency_cm-1": 255, "symmetry": "Bg", "relative_intensity": null, "raman_active": true, "kinetic_energy": "S 95%", "motion": "bends Ge₂S₆ groups"}, {"frequency_cm-1": 293, "symmetry": "Ag", "relative_intensity": null, "raman_active": true, "kinetic_energy": "Ge 57%, S 43%", "motion": "stretches Ge–Ge"}, {"frequency_cm-1": 294, "symmetry": "Bg", "relative_intensity": null, "raman_active": true, "kinetic_energy": "Ge 54%, S 46%", "motion": "stretches Ge–Ge"}, {"frequency_cm-1": 352, "symmetry": "Au (∥ b)", "relative_intensity": 23, "raman_active": false, "kinetic_energy": "S 92%", "motion": "stretches Ge–S symmetrically"}, {"frequency_cm-1": 356, "symmetry": "Bu (⊥ b)", "relative_intensity": 13, "raman_active": false, "kinetic_energy": "S 92%", "motion": "stretches Ge–S symmetrically"}, {"frequency_cm-1": 375, "symmetry": "Ag", "relative_intensity": null, "raman_active": true, "kinetic_energy": "S 72%, Ge 28%", "motion": "stretches Ge–S antisymmetrically"}, {"frequency_cm-1": 381, "symmetry": "Bg", "relative_intensity": null, "raman_active": true, "kinetic_energy": "S 70%, Ge 29%", "motion": "stretches Ge–S antisymmetrically"}, {"frequency_cm-1": 388, "symmetry": "Bu (⊥ b)", "relative_intensity": 87, "raman_active": false, "kinetic_energy": "S 67%, Ge 33%", "motion": "stretches Ge–S antisymmetrically"}, {"frequency_cm-1": 397, "symmetry": "Au (∥ b)", "relative_intensity": 34, "raman_active": false, "kinetic_energy": "S 66%, Ge 34%", "motion": "stretches Ge–S antisymmetrically"}, {"frequency_cm-1": 399, "symmetry": "Ag", "relative_intensity": null, "raman_active": true, "kinetic_energy": "S 67%, Ge 32%", "motion": "stretches Ge–S"}, {"frequency_cm-1": 402, "symmetry": "Bg", "relative_intensity": null, "raman_active": true, "kinetic_energy": "S 66%, Ge 34%", "motion": "stretches Ge–S"}, {"frequency_cm-1": 406, "symmetry": "Ag", "relative_intensity": null, "raman_active": true, "kinetic_energy": "S 62%, Ge 37%", "motion": "stretches Ge–S"}, {"frequency_cm-1": 411, "symmetry": "Bg", "relative_intensity": null, "raman_active": true, "kinetic_energy": "S 64%, Ge 35%", "motion": "stretches Ge–S antisymmetrically"}, {"frequency_cm-1": 413, "symmetry": "Bu (⊥ b)", "relative_intensity": 56, "raman_active": false, "kinetic_energy": "S 62%, Ge 37%", "motion": "stretches Ge–S antisymmetrically"}, {"frequency_cm-1": 417, "symmetry": "Au (∥ b)", "relative_intensity": 28, "raman_active": false, "kinetic_energy": "S 64%, Ge 35%", "motion": "stretches Ge–S antisymmetrically"}]}, "structure": {"cell": {"a": 6.782, "b": 7.669, "c": 11.247, "beta": 124.44}, "sites": [["La", "4e", 0.2139, 0.1254, 0.2528], ["Ge", "4e", 0.1502, 0.604, 0.0711], ["S", "4e", 0.0697, 0.1801, 0.9298], ["S", "4e", 0.2921, 0.6878, 0.9452], ["S", "4e", 0.4193, 0.0198, 0.777]], "relaxed_in": "r²SCAN", "starting_structure": "a calculated one from the Alexandria database"}, "ground_state": {"method": "r²SCAN", "program": "dft", "energy_above_hull_meV_per_atom": 21, "magnetic_order": "none"}, "notes_on_the_results": {"notes": ["The second strongest line, at 388 cm⁻¹, is 87% as strong as the strongest, so a small error could make them change places.", "The Born charges, as means over directions and each element's atoms, are 4.25 for La, 2.14 for Ge and −2.13 for S. A line's dipole needn't follow from the mean Born charges, since their principal values run from 1.55 to 2.71 for Ge and from −3.00 to −1.09 for S."]}, "run_times": {"this_property": ["r²SCAN DFPT Γ-point phonons, permittivity and Born charges with their ground state (20 atoms, 36 k-points, further k-points of its own for the field's response): 6 s on one H100 GPU."]}}